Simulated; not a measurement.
{"formula": "Ti2NiIr9", "space_group": "P4/mmm", "property": "electric field gradients and quadrupole couplings", "method": {"name": "r²SCAN", "program": "our DFT code", "known_error": "These runs use's own PAW data, which differ from the ground state's."}, "notes": ["The gradients are for atoms at rest. Vzz is the tensor's principal value of largest size. A coupling is the size of eQVzz/h, for the isotope's tabulated quadrupole moment Q (Stone, IAEA, INDC(NDS)-0833, 2021). A site's number counts its element's sites in the structure's order.", "Spin–orbit coupling is left out, which can move the gradients at and beside Ir. In our tests it moved some heavy elements' by next to nothing, and Bi's in Bi₂Se₃ by over half."], "caution": "Some of these results are doubtful; see the notes after them.", "values": {"sites": {"Ti": {"Vzz_1e21_V_per_m2": -0.54, "asymmetry": 0.0, "isotope": "49Ti", "quadrupole_coupling_size_MHz": 3.22, "highest_NQR_line_MHz": 0.69}, "Ni": {"Vzz_1e21_V_per_m2": -2.3, "asymmetry": 0.0, "isotope": "61Ni", "quadrupole_coupling_size_MHz": 9.0, "highest_NQR_line_MHz": 4.5}, "Ir1": {"Vzz_1e21_V_per_m2": -2.76, "asymmetry": 0.0, "Vzz_axis": "along c", "isotope": "191Ir", "quadrupole_coupling_size_MHz": 54.5, "highest_NQR_line_MHz": 27.3}, "Ir2": {"Vzz_1e21_V_per_m2": -3.83, "asymmetry": 0.88, "Vzz_axis": "at right angles to c", "isotope": "191Ir", "quadrupole_coupling_size_MHz": 75.6, "highest_NQR_line_MHz": 42.4}, "Ir3": {"Vzz_1e21_V_per_m2": -8.37, "asymmetry": 0.0, "Vzz_axis": "along c", "isotope": "191Ir", "quadrupole_coupling_size_MHz": 165, "highest_NQR_line_MHz": 82.5}, "Ir4": {"Vzz_1e21_V_per_m2": -4.27, "asymmetry": 0.28, "Vzz_axis": "at right angles to c", "isotope": "191Ir", "quadrupole_coupling_size_MHz": 84.3, "highest_NQR_line_MHz": 42.7}}}, "structure": {"cell": {"a": 3.821, "c": 11.517}, "sites": [["Ti", "2g", 0, 0, 0.3306], ["Ni", "1a", 0, 0, 0], ["Ir", "1c", 0.5, 0.5, 0], ["Ir", "2e", 0, 0.5, 0.5], ["Ir", "2h", 0.5, 0.5, 0.3326], ["Ir", "4i", 0, 0.5, 0.1639]], "relaxed_in": "r²SCAN", "starting_structure": "a calculated one from the Alexandria database"}, "ground_state": {"method": "r²SCAN", "program": "our DFT code", "energy_above_hull_meV_per_atom": 45, "magnetic_order": "none", "kind_of_order_is_decided_in_this_method": false}, "notes_on_the_results": {"notes": ["At Ir1, a coarser mesh of k-points changes the gradient by 20%.", "At Ir2, a coarser mesh of k-points changes the gradient by 6%.", "At Ir4, a coarser mesh of k-points changes the gradient by 7%.", "By Löwdin's projections in our DFT code, Ir2's d orbitals hold 7.92 electrons, and dxy + dx²−y² − (dxz + dyz)/2 − dz² is +0.10, with z along the axis of Vzz; Ir3's d orbitals hold 7.92 electrons, and dxy + dx²−y² − (dxz + dyz)/2 − dz² is +0.08, with z along the axis of Vzz; Ir4's d orbitals hold 7.92 electrons, and dxy + dx²−y² − (dxz + dyz)/2 − dz² is +0.09, with z along the axis of Vzz. These counts move charge from anions to cations, so they compare only between sites with like neighbours, and to about 0.03 electron. A positive imbalance makes Vzz more positive, but uneven p orbitals, which aren't counted, often outweigh it.", "The gradient at Ir1, Ir2, Ir3 and Ir4 is less sure than the known error says.", "The gradient at Ni is less sure than the known error says. In our repeats of gradients over 0.3 × 10²¹ V/m² that passed our other checks, our DFT code's and VASP's sizes differed by over a quarter at 17 of 48 sites of Ni, against 4% of the sites of most other elements.", "At Ti and Ni, a coarser mesh of k-points may change the gradient by up to a quarter, or by 0.04 × 10²¹ V/m² where it is small.", "Where the asymmetry is near 1, Vzz's sign and axis say little.", "The remaining notes are on the crystal's structure and ground state.", "The magnetic order is undecided, since the lowest states are too close to rank with confidence."]}, "run_times": {"this_property": ["Our DFT code, r²SCAN single point with electric field gradients (12 atoms, 1,152 k-points): 1.7 min on 4 vCPUs (Intel Xeon).", "Our DFT code, r²SCAN single point with electric field gradients on a coarser k-mesh as a check (12 atoms, 486 k-points): 30 s on 4 vCPUs (Intel Xeon).", "Our DFT code, r²SCAN single point (12 atoms, 648 k-points): 62 s on 4 vCPUs (Intel Xeon).", "Together these used 13 vCPU-minutes."]}}